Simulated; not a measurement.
{"formula": "SrY2Si3O10", "space_group": "P-1", "property": "point defect", "of": {"defect": "Si vacancy", "site": ["Si", "2i", 0.1726, 0.2272, 0.0412]}, "method": {"name": "r²SCAN supercell at one k-point, searched from several starting structures in PBEsol, corrected for its size, and set against HSE06's band edges", "program": "VASP 6.6.1, with our DFT code for the band edges and the permittivity, and pydefect 0.10.1 for the correction"}, "notes": ["The remaining notes are on the crystal's structure and ground state.", "The gap in r²SCAN is typically 20 to 30% too narrow, by our tests."], "caution": "Some of these results are doubtful; see the notes after them.", "structure": {"cell": {"a": 6.763, "b": 6.901, "c": 9.281, "alpha": 72.31, "beta": 86.39, "gamma": 88.05}, "sites": [["Sr", "2i", 0.0977, 0.4057, 0.3179], ["Y", "2i", 0.3406, 0.237, 0.6903], ["Y", "2i", 0.3609, 0.7458, 0.9927], ["Si", "2i", 0.1651, 0.8583, 0.3319], ["Si", "2i", 0.1726, 0.2272, 0.0412], ["Si", "2i", 0.3791, 0.755, 0.6273], ["O", "2i", 0.0303, 0.2781, 0.618], ["O", "2i", 0.0329, 0.7088, 0.0371], ["O", "2i", 0.1153, 0.0855, 0.2195], ["O", "2i", 0.2397, 0.8859, 0.4883], ["O", "2i", 0.2698, 0.5445, 0.7169], ["O", "2i", 0.3184, 0.3994, 0.0656], ["O", "2i", 0.3226, 0.1029, 0.9546], ["O", "2i", 0.3308, 0.7427, 0.2506], ["O", "2i", 0.3862, 0.8945, 0.7404], ["O", "2i", 0.4116, 0.2929, 0.4482]], "relaxed_in": "r²SCAN", "starting_structure": "a measured one from the Crystallography Open Database"}, "values": {"host_band_gap_eV": 6.82, "stable_charges": [3, 2, 1, 0, -2, -4], "further_charges_may_be_stable": true, "transition_levels": [{"charges": "+3/+2", "above_valence_band_eV": 0.52, "below_conduction_band_eV": 6.3}, {"charges": "+2/+1", "above_valence_band_eV": 0.57, "below_conduction_band_eV": 6.24}, {"charges": "+1/0", "above_valence_band_eV": 1.95, "below_conduction_band_eV": 4.86}, {"charges": "0/-2", "above_valence_band_eV": 2.63, "below_conduction_band_eV": 4.18}, {"charges": "-2/-4", "above_valence_band_eV": 3.64, "below_conduction_band_eV": 3.17}], "formation_energy_with_fermi_level_at_valence_band_top_eV": {"+4": 3.13, "+3": 2.13, "+2": 2.65, "+1": 3.22, "0": 5.17, "-1": 7.87, "-2": 10.44, "-4": 17.72}, "formation_energy_with_fermi_level_in_mid_gap_eV": 3.62, "growth_for_these_energies": {"favours_the_defect": "most", "chemical_potentials_from_elements_at_0_K_eV": {"Si": -7.13}, "in_equilibrium_with": ["O₂ gas at 1000 K and 1 bar", "solid SrSiO₃ from the Materials Project", "solid SrY₄Si₃O₁₃ (structure by analogy)"]}, "opposite_growth": {"chemical_potentials_from_elements_at_0_K_eV": {"Si": 0.0}, "in_equilibrium_with": ["elemental Si"], "adds_to_formation_energy_eV": 7.13}, "unpaired_electrons": {"+3": 1, "+2": 0, "+1": 1, "0": 0, "-2": 0, "-4": 0}}, "ground_state": {"method": "r²SCAN", "program": "our DFT code", "energy_above_hull_meV_per_atom": 0, "magnetic_order": "none"}, "notes_on_the_results": {"notes": ["Charges from +4 to −4 were calculated, in a supercell of 64 atoms whose images lie 9.5 Å apart. There, at one mean-value k-point, away from Γ, VASP relaxed 76 defect structures with PBEsol, and then, with r²SCAN, the best at each charge that the defect held. A relaxation stops, often at its first step in the second functional, once it is predicted to gain under 4 meV more in the first or 8 meV in the second, and that gain is counted. One that runs out of steps may have up to 50 meV left. The size correction (after Kumagai and Oba) uses a static permittivity of 8.7 to 11.2 by axis. Of three sites it is on the one that is lowest at a charge of −4, by 0.47 and 0.83 eV in PBEsol. Its other charges were started only there, and on another site its levels may differ.", "Aligned by the mean electrostatic potential, HSE06's valence-band top lies 0.81 eV below r²SCAN's, and its conduction-band bottom 0.26 eV above r²SCAN's, whose gap is 5.74 eV with the supercell's settings. Unless it is said below, a deep level stays put while those edges move, so its depth changes by that edge's shift.", "The level (0/−2) takes more than one electron at once, but there the charge −1 lies 0.07 eV higher, so near that a negative U isn't shown. The level (−2/−4) takes more than one electron at once, but there the charge −3 lies 0.03 eV higher with its hole self-trapped (and its self-interaction taken out), so near that a negative U isn't shown.", "At a charge of −4, one O atom nearby moves 1.3 Å away from the site, and then has 1 Si at 1.80 Å, 1 Y at 2.20 Å and 1 Sr at 2.64 Å. At a charge of −2, one O atom nearby moves 2.0 Å, and then has 1 O at 1.47 Å. At a charge of 0, one O atom nearby moves 2.8 Å, into the empty site, and then has 1 O at 1.49 Å, while one other O atom moves 1.6 Å towards the site, and 3 atoms have between them formed 2 O–O bonds of 1.46 to 1.49 Å. At a charge of +1, with one unpaired electron and 69% of the atoms' spin on two O, one O atom nearby moves 2.7 Å, into the empty site, and then has 1 O at 1.41 Å, while one other O atom moves 1.6 Å towards the site, and 3 atoms have between them formed 2 O–O bonds of 1.39 to 1.41 Å. At a charge of +2, one O atom nearby moves 1.4 Å, and then has 2 O at 1.40 to 1.58 Å, while one other O atom moves 1.0 Å towards the site, and 4 atoms have between them formed 3 O–O bonds of 1.39 to 1.58 Å.", "The following capture's numbers are only for information, and aren't settled, since one of its two states is never stable. At a charge of −3 the defect can capture an electron from the conduction-band bottom, which frees 3.20 eV. The atoms then move, by 3.7 amu^½ Å in mass-weighted distance, and give 1.85 eV to phonons, so the emission peaks at 1.35 eV. Of that relaxation, 0.65 eV is the correction for the cell's size, mostly for the ions' polarisation beyond it. The motion and its forces are only those within the cell. By the forces that set off that motion, the phonons' mean energy is 68 meV, and so the Huang–Rhys factor is 27. That makes the band 0.83 eV wide at half its height in the cold, and 0.90 eV at 300 K. The two states' parabolas cross 0.25 eV up, which is the classical barrier to capture without light. Any error in HSE06's gap passes into these energies. This capture is at the level (−3/−4), 3.61 eV above the valence-band top and 3.20 eV below the conduction-band bottom. That isn't among the levels above, since the state at a charge of −3 misses being stable by 0.03 eV where it comes nearest. In that state the hole traps itself. 63% of its orbital is on one O, with 22% on another O nearby. The first O's bond to Si, of 1.80 Å, lengthens by 0.14 Å, its 2 bonds to Y, of 2.20 to 2.82 Å, lengthen by between 0.08 and 0.36 Å, and its bond to Sr, of 2.64 Å, shortens by 0.02 Å. The O moves 0.18 Å relative to those neighbours.", "At a charge of +1 and −4 at least one starting structure didn't settle, or rearranged the whole cell, and is left out. At a charge of −2 or above, the vacancy's holes can bond the anions around it in many ways. So further starting structures brought those anions together, or moved one towards the empty site. The most promising new structures, if any, were also relaxed in r²SCAN, and count where it finds them clearly lower. A still lower one isn't ruled out.", "With the Fermi level at the valence-band top, the formation energy is 14.11 eV at a charge of −3. By these runs that charge is never stable.", "O₂ is taken as no richer than at 1000 K and 1 bar, and all else is at 0 K. With the Fermi level less than 2.39 eV below the conduction-band bottom its energy is below zero, so it would form until it had pushed the Fermi level back.", "At a charge of +4, where it isn't stable, the last carriers may be the band's own, which only so small a cell holds near the defect. The size correction reaches 3.6 eV, so the energy at a charge of +4 and −4 is less sure. The level (+3/+2) lies inside r²SCAN's own valence band, and would leave the gap if it moved with that edge to HSE06's. The level (+2/+1) lies inside r²SCAN's own valence band, and would leave the gap if it moved with that edge to HSE06's. By this method, the last hole at a charge of +3 and +2 is bound hardly more deeply, if at all, than one that traps itself in the perfect crystal, which gains 1.02 eV with its self-interaction avoided. So it may belong or pass to the host, and those charges may not be stable. The charge +2 is stable by only 0.03 eV, which is within this method's error, so it may not be stable at all. Its structure at a charge of +3 isn't described here, and may differ by bonds that are broken or made. Only the nearest neighbours are listed, so longer bonds may be left out. HSE06 often makes so wide a gap too narrow, by a few tenths of an eV or, in the widest, by over 2 eV, so levels may lie further from one edge or both than is given, and one just inside the true gap may be missed. The edges' error also passes into the formation energies of charged states, and of those with a shallow or localised carrier."], "on_the_method": {"known_error": "This sort of defect wasn't checked systematically, but donors' levels deeper than 0.1 eV were 0.4 eV from measured ones on average, and anion vacancies' 0.6 eV; formation energies were 0.5 eV off for Schottky and Frenkel pairs, nearly all in halides, and a like calculation of neutral oxygen vacancies was 0.8 eV off."}}, "run_times": {"this_property": ["Our DFT code, r²SCAN single point (32 atoms, 24 k-points): 6 s on 16 vCPUs (AMD EPYC).", "Our DFT code, HSE06 single point with band energies (32 atoms, 18 k-points, bands at 1 k-point): 2.8 min on 16 vCPUs (AMD EPYC).", "Our DFT code, r²SCAN single point with band energies (32 atoms, 54 k-points, bands at 4 k-points): 13 s on 16 vCPUs (Intel Xeon).", "Our DFT code, r²SCAN DFPT Γ-point phonons, permittivity and Born charges with their ground state (32 atoms, 24 k-points, further k-points of its own for the field's response): 86 s on 16 vCPUs (AMD EPYC).", "pydefect, finite-size charge corrections, 82 runs: 2 to 5 s each on 4 vCPUs, summing to 3.8 min.", "Its runs, timed or not, include those on the perfect crystal, and any on an element, but not those behind its hull of competing phases."]}}